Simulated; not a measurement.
{"formula": "HfTe5", "space_group": "Cm", "property": "infrared spectrum", "method": {"name": "r²SCAN+rVV10, from the harmonic vibrations at Γ and the Born charges, with the response to a field in r²SCAN", "program": "dft", "known_error": "In our tests of r²SCAN on 200 measured infrared and Raman lines of 41 crystals, half of the frequencies were within 1.6% and nine in ten within 7%, soft ones worst, but no intensity was compared with a measurement."}, "notes": ["By symmetry, the optical modes are 10A′ + 5A″, seen in both Raman and infrared spectra.", "Only a few kinds of bond are examined in naming a mode's motion, so it may also stretch others.", "The lines are at their harmonic, transverse frequencies. Stability away from Γ wasn't calculated. Intensities are areas, averaged over directions and for a mole of the formula as it's written. A relative one has the largest as 100. Brackets give the direction of the field that is absorbed. Only the main shares of the kinetic energy are given.", "The remaining notes are on the crystal's structure and ground state.", "With spin–orbit coupling a gap in r²SCAN+rVV10 is usually too narrow, so it needn't be nearer the real one than the gap without."], "caution": "Some of these results are doubtful; see the notes after them.", "values": {"infrared_active_lines": 15, "strongest_line_cm-1": 29, "its_intensity_km_per_mol": 428, "total_intensity_km_per_mol": 1909, "highest_polar_longitudinal_frequency_cm-1": 187, "lines": [{"frequency_cm-1": 29, "symmetry": "A″ (∥ b)", "relative_intensity": 100, "raman_active": true, "kinetic_energy": "Te 91%"}, {"frequency_cm-1": 40, "symmetry": "A′ (⊥ b)", "relative_intensity": 11, "raman_active": true, "kinetic_energy": "Te 86%"}, {"frequency_cm-1": 79, "symmetry": "A′ (⊥ b)", "relative_intensity": 36, "raman_active": true, "kinetic_energy": "Te 86%"}, {"frequency_cm-1": 87, "symmetry": "A″ (∥ b)", "relative_intensity": 2, "raman_active": true, "kinetic_energy": "Te 98%"}, {"frequency_cm-1": 89, "symmetry": "A′ (⊥ b)", "relative_intensity": 15, "raman_active": true, "kinetic_energy": "Te 89%"}, {"frequency_cm-1": 93, "symmetry": "A″ (∥ b)", "relative_intensity": 59, "raman_active": true, "kinetic_energy": "Te 96%"}, {"frequency_cm-1": 106, "symmetry": "A′ (⊥ b)", "relative_intensity": 23, "raman_active": true, "kinetic_energy": "Te 96%", "motion": "stretches Te–Te"}, {"frequency_cm-1": 115, "symmetry": "A″ (∥ b)", "relative_intensity": 33, "raman_active": true, "kinetic_energy": "Te 100%", "motion": "stretches Te–Te"}, {"frequency_cm-1": 116, "symmetry": "A′ (⊥ b)", "relative_intensity": 38, "raman_active": true, "kinetic_energy": "Te 97%"}, {"frequency_cm-1": 121, "symmetry": "A′ (⊥ b)", "relative_intensity": 0, "raman_active": true, "kinetic_energy": "Te 98%"}, {"frequency_cm-1": 136, "symmetry": "A′ (⊥ b)", "relative_intensity": 1, "raman_active": true, "kinetic_energy": "Te 90%"}, {"frequency_cm-1": 138, "symmetry": "A″ (∥ b)", "relative_intensity": 47, "raman_active": true, "kinetic_energy": "Hf 62%, Te 38%", "motion": "stretches Hf–Te"}, {"frequency_cm-1": 160, "symmetry": "A′ (⊥ b)", "relative_intensity": 52, "raman_active": true, "kinetic_energy": "Te 96%", "motion": "stretches Te–Te"}, {"frequency_cm-1": 171, "symmetry": "A′ (⊥ b)", "relative_intensity": 15, "raman_active": true, "kinetic_energy": "Hf 53%, Te 47%", "motion": "stretches Hf–Te"}, {"frequency_cm-1": 183, "symmetry": "A′ (⊥ b)", "relative_intensity": 13, "raman_active": true, "kinetic_energy": "Te 59%, Hf 41%", "motion": "stretches Hf–Te"}]}, "structure": {"cell": {"a": 13.874, "b": 3.976, "c": 8.917, "beta": 127.69}, "sites": [["Hf", "2a", 0, 0, 0], ["Te", "2a", 0.0571, 0, 0.7318], ["Te", "2a", 0.3647, 0, 0.6854], ["Te", "2a", 0.5145, 0, 0.259], ["Te", "2a", 0.695, 0, 0.1925], ["Te", "2a", 0.7539, 0, 0.9136]], "relaxed_in": "r²SCAN+rVV10", "starting_structure": "a calculated one from the Alexandria database"}, "ground_state": {"method": "r²SCAN+rVV10", "program": "dft", "energy_above_hull_meV_per_atom": 40, "magnetic_order": "none"}, "notes_on_the_results": {"notes": ["The Born charges, as means over directions and each element's atoms, are 2.12 for Hf and −0.42 for Te. A line's dipole needn't follow from the mean Born charges, since their principal values run from −0.03 to 3.56 for Hf and from −6.15 to 8.70 for Te.", "Spin–orbit coupling more than halves the gap in r²SCAN+rVV10, so these values, which leave it out, may be far off.", "The remaining notes are on the crystal's structure and ground state.", "The crystal lies 40 meV per atom above another structure of this formula, a measured one (COD 1527386) in space group Cmcm.", "In r²SCAN+rVV10, a gap as narrow as this crystal's is often half the real one, or less."]}, "run_times": {"this_property": ["r²SCAN+rVV10 finite-difference Γ-point phonons with their ground state, 2 runs (6 atoms): 2.2 min (225 k-points) and 6.7 min (800 k-points) on 16 vCPUs (AMD EPYC).", "r²SCAN DFPT permittivity and Born charges with their ground state (6 atoms, 225 k-points, 450-point k-mesh for the density and further k-points of its own for the field's response): 1.7 min on 16 vCPUs (AMD EPYC).", "Together these used 2.8 vCPU-hours."]}}